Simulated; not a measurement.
{"formula": "SrMg2Bi2", "space_group": "P-3m1", "property": "surface energy and band edges", "of": {"face": "(1 0 -1 0)", "termination": "half a plane of Sr, with MgBi at 1.39 Å beneath it as cut"}, "method": {"name": "r²SCAN+rVV10 on a slab, with HSE06 for the band edges that are marked so", "program": "dft", "known_error": "In our tests on ten faces, ionisation energies were on average 0.4 eV off in HSE06 and 0.8 in r²SCAN, and up to 1.1 and 1.7 too low (MgO), and seven faces' affinities 0.3 and 0.4 eV off on average, and up to 0.9 and 1.2; the surface energy is untested."}, "notes": ["The band edges are the crystal's own, and leave out the face's states in the gap.", "The cut leaves half of one plane on each side, and a face that ends in a whole plane can have very different values.", "The slab is bare and stoichiometric. A learned potential (PET-OMat) chose its cut and starting positions, from which r²SCAN+rVV10 relaxed it, with its middle held. A reconstruction may have been missed.", "The remaining notes are on the crystal's structure and ground state.", "The ground state's two gaps alone don't show whether spin–orbit coupling has inverted the bands.", "Without spin–orbit coupling, the gap in r²SCAN+rVV10 of a compound of Pb, Bi or Po can be far wider than the real one, as it is in PbTe and Bi₂Te₃.", "With spin–orbit coupling a gap in r²SCAN+rVV10 is usually too narrow, unless the bands are inverted, so it needn't be nearer the real one than the gap without."], "caution": "Some of these results are doubtful; see the notes after them.", "structure": {"cell": {"a": 4.798, "c": 7.936}, "sites": [["Sr", "1a", 0, 0, 0], ["Mg", "2d", "1/3", "2/3", 0.3742], ["Bi", "2d", "1/3", "2/3", 0.7467]], "relaxed_in": "r²SCAN+rVV10", "starting_structure": "a calculated one from the Materials Project", "slab": {"atoms": 60, "thickness_A": 24.9, "surface_cell": {"a": 7.94, "b": 9.6, "gamma": 90.0}}}, "values": {"surface_energy_J_per_m2": 0.76, "ionisation_energy_eV": 3.13, "electron_affinity_eV": 2.0, "ionisation_energy_hse06_eV": 3.18, "electron_affinity_hse06_eV": 2.06, "gap_at_face_eV": 0.95, "empty_surface_states_below_conduction_bottom_eV": 0.19, "tensile_surface_stress_averaged_over_directions_N_per_m": -0.3, "outer_atoms_move_out_from_slab_middle_A": {"Sr": -0.34}}, "ground_state": {"method": "r²SCAN+rVV10", "program": "dft", "energy_above_hull_meV_per_atom": 0, "magnetic_order": "none"}, "notes_on_the_results": {"notes": ["The cut breaks 7.9 Sr–Bi (3.42 Å) and 5.3 Mg–Bi (2.93 Å) bonds per nm², besides 2.6 Mg–Mg (3.41 Å) contacts, for the two new faces together.", "The values leave out spin–orbit coupling, which takes the crystal's gap from 1.13 to 0.56 eV, and can move both band edges. If it inverts the bands, the real face may have states that cross the gap."]}, "run_times": {"this_property": ["The learned potential PET-OMat, first guess at the structure, which DFT may not use (5 atoms): 8 s on 4 vCPUs (Intel Xeon).", "The learned potential PET-OMat, screening and relaxations of candidate slabs, 3 runs (at most 128 atoms): from 22 s (1 face) to 1.9 min (12 faces) on 16 vCPUs, summing to 2.7 min.", "r²SCAN+rVV10 relaxation in a fixed cell, 5 runs (cell with vacuum): from 7 s (15 atoms, 16 k-points, 2 steps) to 46 s (60 atoms, 6 k-points, 5 steps) on 16 vCPUs (AMD EPYC), summing to 2.1 min.", "r²SCAN+rVV10 relaxation in a fixed cell (10 atoms, 16 k-points, cell with vacuum, 4 steps): 15 s on 4 vCPUs (AMD EPYC).", "r²SCAN+rVV10 single point, 5 runs (cell with vacuum): from 13 s (20 atoms, 15 k-points) to 33 s (60 atoms, 9 k-points) on 16 vCPUs (AMD EPYC), summing to 2.0 min.", "r²SCAN+rVV10 single point, 7 runs: from 7 s (5 atoms, 100 k-points) to 25 s (20 atoms, 6 k-points, cell with vacuum) on 4 vCPUs (AMD EPYC), summing to 94 s.", "r²SCAN+rVV10 single point with band energies, 3 runs (cell with vacuum): from 12 s (15 atoms, 25 k-points, bands at 12 k-points) to 77 s (60 atoms, 9 k-points, bands at 14 k-points) on 16 vCPUs (AMD EPYC), summing to 1.9 min.", "r²SCAN+rVV10 single point with band energies, 2 runs (5 atoms, bands at 1 k-point): 8 s (75 k-points) and 9 s (144 k-points) on 4 vCPUs (AMD EPYC).", "HSE06 single point with band energies (5 atoms, 144 k-points, bands at 1 k-point): 16 s on 16 vCPUs (AMD EPYC).", "HSE06 single point, 3 runs (cell with vacuum): from 34 s (10 atoms, 9 k-points) to 31 min (40 atoms, 4 k-points) on 16 vCPUs (AMD EPYC), summing to 38 min.", "Together these used 13 vCPU-hours.", "These runs were for 3 cuts of its faces together."]}}